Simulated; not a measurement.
{"formula": "Y3CoGe2", "space_group": "Pnma", "property": "orbital make-up of the electronic states", "method": {"name": "r²SCAN, with Löwdin's projections of the states", "program": "our DFT code", "known_error": "In our tests on 61 crystals, our DFT code and VASP agreed within 0.05 eV on a centre and 1 point on a share nine times in ten, but another choice of orbitals often changes a share by 10 to 60% of itself, and typically moves a centre by 0.1 eV, or by 0.3 for an early metal's d and 0.7 for a metal's p."}, "notes": ["Our DFT code projects the states on free atoms' orbitals, made orthogonal by Löwdin's method, and our own script averages over energy, so counts and shares are approximate.", "A shell's centre is the mean energy of the middle 80% of its filled states, over all its element's atoms, and its marks are the means around their 10% and 90% points. Its count includes its share of the bonds, so a formally empty shell has one too.", "Energies are from the Fermi level, and states are counted down to −12 eV, or −17 for Y 4d, Ge 4s and Ge 4p. A shell may have gaps between its marks, so its centre is a mean and needn't be a level. Weight in a distant band can pull a mark far out, and the centre too.", "Densities of states are of both spins, and are converged to about 5%, except beside narrow peaks and in dips. Those at the Fermi level are averaged over about 0.1 eV, so beside a steep edge they take in its tail.", "The rest of the states lies in shells that aren't named, such as most elements' outer s, or in no orbital, as between the atoms. Most metals' empty p shells aren't projected on, so their neighbours' counts and shares take in part of that weight.", "The d shell of Y is wide enough to take in part of the neighbours' states, so its weight in the filled states and at the Fermi level can be too high.", "The remaining notes are on the crystal's structure and ground state.", "r²SCAN puts the magnetic metals Cr, Fe and Co too low in energy beside many of their compounds, so one that has been made can seem unstable, most of all where that element is among its competing phases.", "r²SCAN can give a metal moments that are too large, or that the real one lacks, and can choose the wrong order."], "values": {"filled_shells": {"Y 4d": {"electrons_per_atom": 2.0, "centre_eV": -2.06, "lower_mark_eV": -6.4, "upper_mark_eV": -0.5}, "Co 3d": {"electrons_per_atom": 7.9, "centre_eV": -1.92, "lower_mark_eV": -3.1, "upper_mark_eV": -0.7}, "Ge 4s": {"electrons_per_atom": 1.4, "centre_eV": -8.61, "lower_mark_eV": -9.2, "upper_mark_eV": -6.7}, "Ge 4p": {"electrons_per_atom": 3.3, "centre_eV": -2.35, "lower_mark_eV": -4.0, "upper_mark_eV": -0.8}}, "states_at_the_fermi_level_per_eV_per_atom": 0.45, "mean_states_per_eV_per_atom_in_ranges_from_the_fermi_level": {"−1.5 to 0 eV": 0.83, "−0.3 to 0 eV": 0.38, "0 to 0.3 eV": 0.59, "0 to 1.5 eV": 0.69}, "shares_at_the_fermi_level_percent": {"Y 4d": 49, "Co 3d": 28, "Ge 4p": 14, "the rest": 8}, "states_at_the_fermi_level_per_eV_per_atom_of_its_element": {"Y 4d": 0.44, "Co 3d": 0.77, "Ge 4s": 0.007, "Ge 4p": 0.19}}, "structure": {"cell": {"a": 11.501, "b": 4.174, "c": 11.145}, "sites": [["Y", "4c", 0.0541, 0.25, 0.1302], ["Y", "4c", 0.223, 0.25, 0.8006], ["Y", "4c", 0.3792, 0.25, 0.059], ["Co", "4c", 0.1304, 0.25, 0.3736], ["Ge", "4c", 0.3078, 0.25, 0.4972], ["Ge", "4c", 0.4825, 0.25, 0.8167]], "relaxed_in": "r²SCAN", "starting_structure": "a calculated one from the Alexandria database"}, "ground_state": {"method": "r²SCAN", "program": "our DFT code", "energy_above_hull_meV_per_atom": 49, "magnetic_order": "ferrimagnetic"}, "notes_on_the_results": {"notes": ["Within 1.5 eV of the Fermi level the density of states, per eV and atom and averaged over about 0.1 eV, is highest (1.23) at −1.35 eV. Within 1.5 eV of the Fermi level it is lowest (0.37) at −0.20 eV."]}, "run_times": {"this_property": ["Our DFT code, r²SCAN single point with density of states (24 atoms, 108 k-points, 576-point k-mesh for the density of states, spin-polarised): 6.4 min on 16 vCPUs (AMD EPYC)."]}}